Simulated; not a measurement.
{"fragment": "Ti(CH3CH(CH3)O)4(NH)", "formula": "TiC12H29NO4", "face": "TiN(100)", "about": "Part of a network of reactions for the thermal atomic layer deposition of TiN on itself. The slab was cut from the crystal at rev-vdW-DF2's lattice (a = 4.230 Å), and is 6.4 Å thick, with its lowest 50% of atoms held and N and Ti outermost. In rev-vdW-DF2 it had the lowest surface energy of 6 endings with the film's own formula, of 6 low-index faces that aren't polar, each in its smallest cell. In rev-vdW-DF2's tests of this slab with Cl, CO and an adatom, a finer k-mesh than the energies' moved an energy of adsorption by up to 0.03 eV (1.4%), a wider cell (where the site was the same) by 0.010 eV (0.5%), and more held layers by 0.12 eV (6.2%), where the percentages are of those energies' mean size. Its low work function can bring the program's warning of density in the vacuum, but 7.5 Å more vacuum moved the energies of NH₃, NH₂ and Br by under 0.001 eV (0.1% of their binding). Vibrations are taken on a rigid slab, so by the reduced mass the stretch of a bond to one of its N, other than H's, can be a quarter or more too low.", "method": "Plane-wave PAW DFT. rev-vdW-DF2 made the structures and vibrations, from starts that learned potentials proposed, and r²SCAN+rVV10, optB88-vdW and RPBE are single points on those structures. optB88-vdW is close kin to rev-vdW-DF2, so their agreement shows little, and RPBE has no dispersion, so it binds large fragments too weakly. A star marks what is adsorbed. Each fragment is alone in its cell on a clean face, where a film that grows is crowded and rough. Energies are electronic, with no zero-point energy unless they say so. The slab is Ti60N60, with its lowest 60 atoms held, in a cell of 1.34 nm² by 27.5 Å, with a dipole correction. Its k-mesh is 2×2 shifted for structures and 2×2 shifted for energies, which are extrapolated from a Gaussian smearing of 0.2 eV. Each energy had a search for lower electronic states. rev-vdW-DF2's also tested for a magnet, and the other methods have spin only where it found one. Free molecules and solids were relaxed in rev-vdW-DF2 too, in cells and meshes of their own, and each method has one cutoff for them and the slab. Atoms count as bonded within 1.22 times the sum of their covalent radii plus 0.1 Å, and hollows of different stacking aren't told apart. Wavenumbers are with the slab held still, so by the reduced mass the stretch of a bond to one of its atoms is too low, by up to about half where that atom is much the lighter.", "search": "The learned potential PET-MAD relaxed 112 starts, which were made by docking it at random sites. It then tried 96 changes to the lowest. Another learned potential relaxed 144 more starts. DFT relaxed 4 of the proposed structures.", "known_errors": ["Against 9 binding energies of H, O and small molecules on Ru, Rh and Ir, derived from measurements, the mean absolute error was 0.33 eV (29% of the mean size) in rev-vdW-DF2, 0.49 (43%) in r²SCAN+rVV10, 0.33 (29%) in optB88-vdW and 0.29 (25%) in RPBE. In rev-vdW-DF2, all of them were too strong. RPBE's error is mostly that of NH₃ and two alkanes, which it binds too weakly or not at all. In rev-vdW-DF2, 7 differences between them of over 0.2 eV (0.61 on average) were 25% off, and 100% had the right sign. So rev-vdW-DF2 missed our pass mark (0.2 eV and 25%, with differences under 50% off and 85% right in sign). Trends between faces are barely tested. No measured case had a halogen, a precursor or a large ligand, or was on Mo or a compound.", "In all 26 whole reactions that were checked against tabulated enthalpies (of metal halides, carbonyls and RuO₄), all four methods put the way from the gaseous precursor to the film too far uphill, by a mean 1.6 to 1.9 eV a molecule (47% to 57% of the mean size). Their spread doesn't show this error, and how it's shared among the steps is unknown.", "A random 75 early fragments were searched again, about three times as hard and from another seed. In rev-vdW-DF2 that found a state over 0.1 eV lower (3% of a mean formation energy) in 6 of them, by at most 0.8 eV. The larger ones among them had had about 50 to 65 starts on PET-MAD, where later ones have 112."], "first_starts_that_became_something_else_on_PET-MAD": {"Ti(CH3CH(CH3)O)3(NH)* + CH3CH(CH3)O*": 17, "Ti(CH3CH(CH3)O)4* + NH*": 2}, "formation_energy_eV": {"reaction": "Ti(solid) + 12 CH4(g) + 4 H2O(g) + NH3(g) → Ti(CH3CH(CH3)O)4(NH)* + 15 H2(g)", "rev-vdW-DF2": 0.33, "r²SCAN+rVV10": 0.31, "optB88-vdW": -0.69, "RPBE": 6.57, "range": "7.26 eV, 368% of their mean size (1.02 eV without RPBE)", "signs": "differ"}, "in_rev-vdW-DF2": {"bonded": "Ti to 1 N and 4 Ti; O to 1 Ti (×3); N to 1 Ti", "bonds_to_the_slab_Å": {"Ti1–N(s)": [2.12], "Ti1–Ti(s)": [2.94, 3.1, 3.1, 3.16], "O12–Ti(s)": [2.03], "O23–Ti(s)": [2.02], "O34–Ti(s)": [1.99], "N46–Ti(s)": [1.95]}, "own_bonds_Å": {"C2–C6": 1.53, "C6–C8": 1.53, "Ti1–O12": 2.08, "C6–O12": 1.43, "C13–C17": 1.53, "C17–C19": 1.53, "Ti1–O23": 2.05, "C17–O23": 1.43, "C24–C28": 1.53, "C28–C30": 1.53, "Ti1–O34": 2.19, "C28–O34": 1.42, "C35–C39": 1.53, "C39–C41": 1.53, "Ti1–O45": 1.85, "C39–O45": 1.4, "Ti1–N46": 1.91}, "bader_charge_e": -1.38, "bader_charges_e": {"Ti1": 2.11, "C2": 0.02, "C6": 0.54, "C8": 0.0, "O12": -1.15, "C13": 0.01, "C17": 0.53, "C19": -0.0, "O23": -1.16, "C24": 0.02, "C28": 0.55, "C30": -0.01, "O34": -1.16, "C35": 0.02, "C39": 0.58, "C41": 0.02, "O45": -1.11, "N46": -1.27}, "work_function_eV": {"clean": 3.18, "with_it": 2.93}, "d_band_centre_of_the_bonded_atoms_when_clean_eV": 0.79, "largest_move_of_a_slab_atom_Å": 0.28, "wavenumbers_cm-1": "32 38 43 58 63 70 72 77 95 110 115 132 141 151 157 161 170 185 191 194 204 229 232 236 242 247 256 257 270 279 291 309 315 342 345 369 379 388 390 404 408 429 434 441 451 495 509 524 533 558 601 623 812 813 815 830 883 885 890 891 893 896 898 908 929 932 938 990 1090 1092 1095 1104 1107 1109 1112 1131 1139 1142 1143 1149 1303 1306 1307 1311 1315 1315 1318 1320 1322 1324 1328 1331 1335 1336 1338 1356 1413 1415 1417 1426 1427 1428 1430 1430 1435 1437 1439 1441 1453 1462 1463 1478 2813 2862 2880 2894 2896 2909 2916 2916 2934 2938 2943 2945 2968 2969 2969 2980 2981 2987 2999 3001 3006 3007 3007 3009 3015 3019 3019 3020 3413", "poses_and_their_eV_above_it_on_the_structures_mesh": [["Ti to 1 N and 4 Ti; O to 1 Ti (×3); N to 1 Ti", 0.0], ["Ti to 1 N and 4 Ti; O to 1 Ti (×3); N to 1 Ti", 0.07], ["Ti to 1 N and 4 Ti; O to 1 Ti (×4)", 0.08], ["Ti to 1 N and 4 Ti; O to 1 Ti (×4)", 0.24]], "structure_Å": "Ti1 0.00 0.00 2.22; C2 -2.97 2.77 3.38; H3 -3.69 2.87 4.21; H4 -3.41 3.24 2.49; H5 -2.05 3.31 3.65; C6 -2.66 1.30 3.11; H7 -2.19 0.88 4.01; C8 -3.93 0.49 2.85; H9 -4.60 1.01 2.14; H10 -3.67 -0.52 2.48; H11 -4.52 0.38 3.78; O12 -1.70 1.17 2.06; C13 2.61 -2.87 3.19; H14 3.10 -3.22 4.12; H15 1.57 -3.22 3.19; H16 3.15 -3.33 2.35; C17 2.66 -1.35 3.10; H18 2.22 -0.93 4.02; C19 4.09 -0.81 2.99; H20 4.63 -0.94 3.94; H21 4.66 -1.35 2.22; H22 4.08 0.27 2.75; O23 1.84 -0.88 2.03; C24 2.69 2.95 3.49; H25 3.09 1.97 3.77; H26 2.83 3.64 4.33; H27 3.28 3.34 2.63; C28 1.22 2.83 3.11; H29 0.67 2.41 3.97; C30 0.61 4.20 2.80; H31 -0.40 4.09 2.37; H32 1.26 4.79 2.13; H33 0.51 4.80 3.73; O34 1.06 1.91 2.04; C35 1.03 0.20 6.29; H36 1.45 1.18 6.05; H37 0.76 0.18 7.36; H38 1.81 -0.56 6.12; C39 -0.20 -0.09 5.43; H40 -0.99 0.64 5.72; C41 -0.75 -1.49 5.66; H42 -0.99 -1.65 6.72; H43 -1.67 -1.65 5.07; H44 -0.01 -2.24 5.35; O45 0.09 0.11 4.07; N46 -0.98 -1.63 2.07; H47 -1.29 -2.30 2.77; Ti(s) 1.93 -1.01 0.02; Ti(s) -1.07 -1.76 0.12; Ti(s) -1.82 1.24 0.03; Ti(s) 1.18 1.98 0.06; N(s) 0.05 0.10 0.11"}, "run_times": ["a search for a fragment's poses with the learned potential PET-MAD (167 atoms): 3,079 s on 16 vCPUs (Intel Xeon).", "relaxations with a learned potential, and not DFT (167 atoms): 51 s on one shared H100.", "rev-vdW-DF2 relaxation of a slab, 5 runs (120 to 167 atoms): 53 to 1,582 s each on 16 vCPUs (AMD EPYC, Intel Xeon).", "rev-vdW-DF2 single point on a slab, with a search for lower electronic states, 3 runs (120 to 167 atoms): 42 to 1,115 s each on 16 vCPUs (AMD EPYC, Intel Xeon).", "r²SCAN+rVV10 single point on a slab, with a search for lower electronic states, 2 runs (120 to 167 atoms): 211 to 413 s each on 16 vCPUs (AMD EPYC, Intel Xeon).", "optB88-vdW single point on a slab, with a search for lower electronic states, 2 runs (120 to 167 atoms): 58 to 98 s each on 16 vCPUs (AMD EPYC).", "RPBE single point on a slab, with a search for lower electronic states, 2 runs (120 to 167 atoms): 42 to 60 s each on 16 vCPUs (AMD EPYC, Intel Xeon).", "rev-vdW-DF2 force constants of an adsorbate by finite differences in the DFT code, 8 runs (167 atoms): 744 to 3,397 s each on 16 vCPUs (AMD EPYC, Intel Xeon)."]}